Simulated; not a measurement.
{"formula": "Tl2Bi2SnS6", "space_group": "P-31m", "property": "refractive index and optical absorption", "method": {"name": "r²SCAN with spin–orbit coupling, by independent particles, with the shift that would give HSE06's gap without the coupling, and without excitons, local fields or phonons", "program": "dft", "known_error": "In our tests it missed 15 measured gaps of compounds of Tl, Pb or Bi by 0.4 eV on average, mostly too low, and eight refractive indices were 4% too high."}, "notes": ["Each transition is smeared by 0.1 eV, which limits how well an onset is placed.", "The remaining notes are on the crystal's structure and ground state.", "The ground state's two gaps alone don't show whether spin–orbit coupling has inverted the bands.", "Without spin–orbit coupling, the gap in r²SCAN+rVV10 of a compound of Pb, Bi or Po can be far wider than the real one, as it is in PbTe and Bi₂Te₃."], "caution": "Some of these results are doubtful; see the notes after them.", "values": {"refractive_index_at_long_wavelengths": 3.18, "electronic_permittivity": 10.1, "refractive_index_at_589_nm": 3.87, "refractive_index_at_589_nm_by_polarisation": {"across c": 4.01, "along c": 3.58}, "birefringence_at_long_wavelengths": 0.049, "birefringence_at_589_nm": 0.432, "abbe_number": null, "onset_of_direct_absorption_at_1_per_μm_eV": 1.53, "onset_above_band_gap_eV": 1.1, "onset_of_direct_absorption_at_10_per_μm_eV": 2.06, "direct_absorption_at_589_nm_per_μm": 11, "efficiency_of_an_ideal_solar_cell_0.5_μm_thick_by_direct_absorption_percent": 4.5}, "structure": {"cell": {"a": 6.789, "c": 7.555}, "sites": [["Tl", "2c", "1/3", "2/3", 0], ["Bi", "2d", "1/3", "2/3", 0.5], ["Sn", "1b", 0, 0, 0.5], ["S", "6k", 0.306, 0, 0.2954]], "relaxed_in": "r²SCAN+rVV10", "starting_structure": "a calculated one, made by putting other elements into a structure from the Materials Project or the Crystallography Open Database and relaxing it with the learned potential PET-OMat"}, "ground_state": {"method": "r²SCAN+rVV10", "program": "dft", "energy_above_hull_meV_per_atom": 54, "magnetic_order": "none"}, "notes_on_the_results": {"notes": ["Every transition is moved up by 0.20 eV, which without the coupling would make the least direct gap 1.17 eV, as in HSE06. The coupling narrows r²SCAN's least direct gap by 0.36 eV, to 0.61 eV, which the shift makes 0.82 eV. It narrows r²SCAN's band gap by 0.08 eV, and the same change turns the 0.52 eV in HSE06 into 0.44 eV.", "Direct absorption that is under 1 per μm, but can still matter in a thick piece, begins at the least direct gap of 0.82 eV.", "The polarisations' onsets lie close together: their spread, from where one reaches 1 per μm to where all do, is 0.01 eV.", "Up to 8 eV, the mean ε₂, smoothed by 0.1 eV, has peaks of 13 at 3.7 eV and 13 at 4.5 eV.", "Light of 589 nm lies above the direct gap, so the index there is the real part of a complex one, which we haven't tested and which can change fast with the wavelength. The mean index rises by 0.1952 from 656 to 486 nm, for an Abbe number of 14.7, which doesn't count, since the crystal absorbs at or near those wavelengths.", "Sunlight (AM1.5G) offers 66.8 mA/cm² above the band gap of 0.44 eV, of which a film 500 nm thick on a mirror, with no reflection at its front, absorbs 29.6 by direct transitions. With only the radiative loss of a perfect absorber with that gap, a film's efficiency would be 4.5%. With so indirect a gap a real film also absorbs with a phonon's help, as silicon does, and could be far more efficient.", "Without the coupling, by the same functional and shift, absorption would reach 1 per μm at 1.63 eV, which is 1.11 eV above its band gap of 0.52 eV; at 589 nm the absorption would be 10 per μm and the index 3.48; a film's efficiency would be 5.5%.", "The onsets share the error of HSE06's gap. In our tests on 27 semiconductors to which it gave under 1 eV, HSE06 missed the measured gap by 0.2 eV on average."]}, "run_times": {"this_property": ["r²SCAN single point, 2 runs (11 atoms): 7 s (48 k-points) and 10 s (150 k-points) on 4 vCPUs (Intel Xeon).", "r²SCAN single point with band energies (11 atoms, 81 k-points, bands at 67 k-points): 7 s on 16 vCPUs (Intel Xeon).", "r²SCAN single point with band energies, 2 runs (11 atoms, 81 k-points): 11 s (bands at 21 k-points) and 17 s (bands at 26 k-points) on 4 vCPUs (Intel Xeon).", "HSE06 single point with band energies (11 atoms, 4×4×4 k-mesh, bands at 2 k-points): 49 s on 16 vCPUs (Intel Xeon).", "r²SCAN+SOC single point with band energies (11 atoms, 4×4×4 k-mesh, with a search for the band edges over many further k-points): 13 s on 16 vCPUs (Intel Xeon).", "r²SCAN+SOC ground state and band symmetries (11 atoms, 4×4×4 k-mesh): 51 s on 16 vCPUs (Intel Xeon).", "r²SCAN+SOC single point with independent-particle optics (11 atoms, 135 k-points, 3,645-point k-mesh for the optics, 216 bands): 9.6 min on 16 vCPUs (Intel Xeon).", "r²SCAN single point with independent-particle optics (11 atoms, 135 k-points, 3,645-point k-mesh for the optics, 108 bands): 64 s on 16 vCPUs (Intel Xeon).", "r²SCAN single point with independent-particle optics (11 atoms, 150 k-points, 75-point k-mesh for the optics, 108 bands, k·p interpolation between the k-points): 48 s on 4 vCPUs (Intel Xeon).", "Together these used 3.5 vCPU-hours."]}}